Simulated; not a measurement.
{"formula": "MgCdMnTe3", "space_group": "P3m1", "property": "electric field gradients and quadrupole couplings", "method": {"name": "r²SCAN+rVV10", "program": "dft", "known_error": "In our tests on 74 crystals, none a known magnet or with a U, 83 quadrupole couplings lay typically 10% from the measured ones, but small ones can be far off, and in four salts with nearly degenerate d orbitals Fe's Mössbauer splittings were mostly 1.6 to 3 times too large."}, "notes": ["The gradients are for atoms at rest. Vzz is the tensor's principal value of largest size. A coupling is the size of eQVzz/h, for the isotope's tabulated quadrupole moment Q (Stone, IAEA, INDC(NDS)-0833, 2021). A site's number counts its element's sites in the structure's order.", "Spin–orbit coupling is left out, which can move the gradients at and beside Te. In our tests it moved some heavy elements' by next to nothing, and Bi's in Bi₂Se₃ by over half.", "The gradients are those of the magnetic state, whose order, uneven filling of the orbitals or slight distortion can give a site a gradient or an asymmetry that the structure's symmetry forbids. Where it makes a site's atoms differ, the largest is given. An NQR line leaves out the hyperfine field of that order, which would split it.", "The remaining notes are on the crystal's structure and ground state.", "A non-collinear magnetic order, of which none was calculated, may be lower.", "Without a U, the gap in r²SCAN+rVV10 of a compound with moments on an open d shell can be several times too narrow.", "With spin–orbit coupling a gap in r²SCAN+rVV10 is usually too narrow, so it needn't be nearer the real one than the gap without.", "r²SCAN+rVV10 can choose the wrong magnetic order, or give one to a crystal that really has none."], "caution": "Some of these results are doubtful; see the notes after them.", "values": {"sites": {"Mg": {"Vzz_1e21_V_per_m2": 0.038, "asymmetry": 0.35, "isotope": "25Mg", "quadrupole_coupling_size_MHz": 0.181, "highest_NQR_line_MHz": 0.053}, "Cd": {"Vzz_1e21_V_per_m2": -0.129, "asymmetry": 0.87}, "Mn": {"Vzz_1e21_V_per_m2": -0.128, "asymmetry": 0.69, "Vzz_axis": "towards a neighbouring Te", "isotope": "55Mn", "quadrupole_coupling_size_MHz": 1.02, "highest_NQR_line_MHz": 0.286}, "Te1": {"Vzz_1e21_V_per_m2": -6.57, "asymmetry": 0.1}, "Te2": {"Vzz_1e21_V_per_m2": 6.44, "asymmetry": 0.09}, "Te3": {"Vzz_1e21_V_per_m2": 1.71, "asymmetry": 0.2}}}, "structure": {"cell": {"a": 4.539, "c": 11.095}, "sites": [["Mg", "1a", 0, 0, 0], ["Cd", "1b", "1/3", "2/3", 0.342], ["Mn", "1c", "2/3", "1/3", 0.6702], ["Te", "1a", 0, 0, 0.251], ["Te", "1b", "1/3", "2/3", 0.5963], ["Te", "1c", "2/3", "1/3", 0.9163]], "relaxed_in": "r²SCAN+rVV10", "starting_structure": "a calculated one, made by putting other elements into a structure from the Materials Project or the Crystallography Open Database and relaxing it with the learned potential PET-OMat"}, "ground_state": {"method": "r²SCAN+rVV10", "program": "dft", "energy_above_hull_meV_per_atom": 17, "magnetic_order": "antiferromagnetic"}, "notes_on_the_results": {"notes": ["By Löwdin's projections, Mn's d orbitals hold 5.35 electrons, and dxy + dx²−y² − (dxz + dyz)/2 − dz² is −0.01, with z along the axis of Vzz. These counts move charge from anions to cations, so they compare only between sites with like neighbours, and to about 0.03 electron. A positive imbalance makes Vzz more positive, but uneven p orbitals, which aren't counted, often outweigh it.", "Where the asymmetry is near 1, Vzz's sign and axis say little.", "The remaining notes are on the crystal's structure and ground state.", "In its magnetic order, a distortion strains the crystal by up to 0.2%, which is averaged out in the structure that is given."]}, "run_times": {"this_property": ["r²SCAN+rVV10 single point with electric field gradients (12 atoms, 96 k-points, spin-polarised): 45 s on 16 vCPUs (Intel Xeon).", "r²SCAN+rVV10 single point (12 atoms, 96 k-points, spin-polarised): 94 s on 16 vCPUs (Intel Xeon).", "Together these used 37 vCPU-minutes."]}}